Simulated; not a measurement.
{"formula": "Sr4Hf3SnO12", "space_group": "P-1", "property": "point defect", "of": {"defect": "Ni on Hf's site", "site": ["Hf", "1e", 0.5, 0.5, 0]}, "method": {"name": "r²SCAN supercell at one k-point, searched from several starting structures in PBEsol, corrected for its size, and set against HSE06's band edges", "program": "VASP 6.6.1, with our DFT code for the band edges and the permittivity, and pydefect 0.10.1 for the correction", "known_error": "Twenty-nine levels of Ti to Cu, nearly all in tetrahedral semiconductors, were 0.2 eV from measured ones on average, but both in gaps of over 3.5 eV were 0.8 too high; formation energies were 0.5 eV off for Schottky and Frenkel pairs, nearly all in halides, and a like calculation of neutral oxygen vacancies was 0.8 eV off."}, "notes": ["Only the nearest neighbours are listed, so longer bonds may be left out.", "The remaining notes are on the crystal's structure and ground state.", "The gap in r²SCAN is typically 20 to 30% too narrow, by our tests."], "caution": "Some of these results are doubtful; see the notes after them.", "structure": {"cell": {"a": 5.757, "b": 5.779, "c": 8.146, "alpha": 90.03, "beta": 90.02, "gamma": 90.03}, "sites": [["Sr", "2i", 0.0061, 0.5249, 0.2511], ["Sr", "2i", 0.4955, 0.0256, 0.2514], ["Hf", "1a", 0, 0, 0], ["Hf", "1b", 0, 0, 0.5], ["Hf", "1e", 0.5, 0.5, 0], ["Sn", "1h", 0.5, 0.5, 0.5], ["O", "2i", 0.0668, 0.0145, 0.7498], ["O", "2i", 0.215, 0.285, 0.035], ["O", "2i", 0.2227, 0.2787, 0.4638], ["O", "2i", 0.2792, 0.7775, 0.4647], ["O", "2i", 0.2851, 0.7848, 0.0346], ["O", "2i", 0.4323, 0.5134, 0.749]], "relaxed_in": "r²SCAN", "starting_structure": "a guess, made by putting other elements into another crystal's structure, and relaxing or resizing it with learned potentials"}, "values": {"stable_charges": null, "transition_levels": null}, "ground_state": {"method": "r²SCAN", "program": "our DFT code", "energy_above_hull_meV_per_atom": 0, "magnetic_order": "none"}, "notes_on_the_results": {"notes": ["Charges from +4 to −4 were calculated, in a supercell of 80 atoms whose images lie 11.5 Å apart. There, at one mean-value k-point, away from Γ, VASP relaxed 44 defect structures with PBEsol, and then, with r²SCAN, the best at each charge that the defect held. A relaxation stops, often at its first step in the second functional, once it is predicted to gain under 4 meV more in the first or 8 meV in the second, and that gain is counted. One that runs out of steps may have up to 50 meV left. The size correction (after Kumagai and Oba) uses a static permittivity of 23 to 28 by axis. Of three sites it is on the one that is lowest at a charge of −2, by 0.04 and 0.06 eV in PBEsol. Its other charges were started only there, and on another site its levels may differ.", "The band edges are HSE06's, by our DFT code, 5.9 eV apart. Aligned by the mean electrostatic potential, HSE06's valence-band top lies 0.75 eV below r²SCAN's, and its conduction-band bottom 0.25 eV above r²SCAN's, whose gap is 4.93 eV with the supercell's settings. These values leave out spin–orbit coupling, which hardly changes the ground state's gap. Unless it is said below, a deep level stays put while those edges move, so its depth changes by that edge's shift.", "The defect's levels aren't settled, since at a charge of −4 a run didn't finish or didn't settle.", "The study goes on without counting those runs of the defect, so none of the numbers below is settled. As the Fermi level rises through the gap, the defect's charge goes from +3 to +2, then 0, then −1, then −2, then −3. (+3/+2) lies 0.15 eV above the valence-band top and 5.78 eV below the conduction-band bottom. (+2/0) lies 0.79 eV above the valence-band top and 5.13 eV below the conduction-band bottom. It takes more than one electron at once (negative U), and there the charge +1 lies 0.73 eV higher. (0/−1) lies 1.92 eV above the valence-band top and 4.00 eV below the conduction-band bottom. (−1/−2) lies 2.24 eV above the valence-band top and 3.68 eV below the conduction-band bottom. (−2/−3) lies 5.70 eV above the valence-band top and 0.22 eV below the conduction-band bottom.", "At a charge of −2, with two unpaired electrons and 82% of the atoms' spin on one Ni, it has 6 O at 2.10 Å, where Hf had 6 O at 2.08 Å. At a charge of −3, with one unpaired electron and 72% of the atoms' spin on one Ni, it has 6 O at 2.11 to 2.18 Å, where Hf had 6 O at 2.08 Å. At a charge of −1, with one unpaired electron and 74% of the atoms' spin on one Ni, it has 6 O at 1.97 to 2.12 Å, where Hf had 6 O at 2.08 Å. At a charge of 0, it has 6 O at 1.96 Å, where Hf had 6 O at 2.08 Å. At a charge of +2, it has 6 O at 1.84 to 1.96 Å, where Hf had 6 O at 2.08 Å, and lies 0.3 Å off the site, and one O atom has moved 1.0 Å off its site, and two O have formed a bond of 1.48 Å.", "Formation energy, not settled: 0.03 eV with the Fermi level in mid-gap (0.05 eV at the valence-band top and −6.12 eV at the conduction-band bottom), under the conditions of growth that favour the defect most, with chemical potentials, counted from the elements at 0 K, of −1.06 eV for Ni and −9.56 eV for Hf, in equilibrium with solid Sr₂HfSnO₆ from Alexandria and solid SrNiO₃ from our own calculations. Where the energy is below zero, the defect would form until it had moved the Fermi level.", "At a charge of −1 the defect can capture an electron from the conduction-band bottom, which frees 3.68 eV. Its luminescence isn't settled, since its levels aren't, so these numbers are only for information. The atoms then move, by 2.3 amu^½ Å in mass-weighted distance, and give 1.08 eV to phonons, so the emission peaks at 2.60 eV. Of that relaxation, 0.39 eV is the correction for the cell's size, mostly for the ions' polarisation beyond it. The motion and its forces are only those within the cell. By the forces that set off that motion, the phonons' mean energy is 73 meV, and so the Huang–Rhys factor is 15. That makes the band 0.66 eV wide at half its height in the cold, and 0.70 eV at 300 K. The two states' parabolas cross 1.6 eV up, which is the classical barrier to capture without light. Any error in HSE06's gap passes into these energies.", "At a charge of −4 at least one starting structure didn't settle, or rearranged the whole cell, and is left out. Where Ni has a partly filled d or f shell, its levels are less sure, since r²SCAN misplaces such a shell. The spin isn't settled, since with three unpaired electrons the charge of −3 lies only about 0.14 eV higher than with one. That near the valence-band top, and at so high a charge, (+3/+2) may not lie in the gap at all, given the error of the correction for the cell's size. That near the conduction-band bottom, and at so high a charge, (−2/−3) may not lie in the gap at all, given the error of the correction for the cell's size."]}, "run_times": {"this_property": ["Our DFT code, r²SCAN single point (20 atoms, 36 k-points): 15 s on 4 vCPUs (Intel Xeon).", "Our DFT code, HSE06 single point with band energies (20 atoms, 24 k-points, bands at 2 k-points): 1.9 min on 16 vCPUs (AMD EPYC).", "Our DFT code, r²SCAN single point with band energies (20 atoms, 64 k-points, bands at 4 k-points): 11 s on 16 vCPUs (AMD EPYC).", "Our DFT code, r²SCAN DFPT Γ-point phonons, permittivity and Born charges with their ground state (20 atoms, 36 k-points, further k-points of its own for the field's response): 65 s on 16 vCPUs (AMD EPYC).", "pydefect, finite-size charge corrections, 49 runs: 1 to 6 s each on 4 vCPUs, summing to 2.2 min.", "Its runs, timed or not, include those on the perfect crystal, and any on an element, but not those behind its hull of competing phases."]}}